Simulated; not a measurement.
{"formula": "BiInTe2", "space_group": "R3m", "property": "point defect", "of": {"defect": "Te vacancy", "site": ["Te", "3a", 0, 0, 0.5879]}, "method": {"name": "r²SCAN+rVV10 supercell at one k-point, searched from several starting structures in PBEsol, corrected for its size, and set against HSE06's band edges", "program": "VASP 6.6.1, with our DFT code for the band edges and the permittivity, and pydefect 0.10.1 for the correction", "known_error": "Seven anion vacancies' levels were 0.6 eV from measured ones on average; formation energies were 0.5 eV off for Schottky and Frenkel pairs, nearly all in halides, and a like calculation of neutral oxygen vacancies was 0.8 eV off; those tests had no host whose gap r²SCAN closes."}, "notes": ["Only the nearest neighbours are listed, so longer bonds may be left out."], "caution": "Some of these results are doubtful; see the notes after them.", "values": {"host_band_gap_eV": 0.15, "stable_charges": [0], "further_charges_may_be_stable": true, "transition_levels": [], "formation_energy_with_fermi_level_at_valence_band_top_eV": {"+2": 1.51, "+1": 1.41, "0": 1.02}, "formation_energy_with_fermi_level_in_mid_gap_eV": 1.02, "growth_for_these_energies": {"favours_the_defect": "most", "chemical_potentials_from_elements_at_0_K_eV": {"Te": -0.42}, "in_equilibrium_with": ["the phases into which the crystal would decompose, in its place", "solid Bi₂Te₃ from the Materials Project", "solid InTe (structure by analogy)", "solid BiInTe from OQMD"]}}, "structure": {"cell": {"a": 4.412, "c": 24.324}, "sites": [["Bi", "3a", 0, 0, 0], ["In", "3a", 0, 0, 0.1724], ["Te", "3a", 0, 0, 0.4075], ["Te", "3a", 0, 0, 0.5879]], "relaxed_in": "r²SCAN+rVV10", "starting_structure": "a calculated one from the Alexandria database"}, "ground_state": {"method": "r²SCAN+rVV10", "program": "our DFT code", "energy_above_hull_meV_per_atom": 90, "magnetic_order": "none"}, "notes_on_the_results": {"notes": ["The perfect crystal gains by a distortion that a defect or a carrier set off in another calculation, so it is probably unstable at 0 K, and these numbers are for the undistorted form.", "Charges from +2 to 0 were calculated, in a supercell of 48 atoms whose images lie 12.3 Å apart. There, at one mean-value k-point, away from Γ, VASP relaxed eight defect structures with PBEsol, and then, with r²SCAN+rVV10, the best at each charge that the defect held. A relaxation stops, often at its first step in the second functional, once it is predicted to gain under 4 meV more in the first or 8 meV in the second, and that gain is counted. One that runs out of steps may have up to 50 meV left. The size correction (after Kumagai and Oba) uses a static permittivity of 74 to 154 by axis, from our DFT code's perturbation theory with r²SCAN. That functional gives this crystal next to no gap, so the permittivity is a rough one, from a coarse k-mesh that avoids the points of high symmetry. Of two sites it is on the one that is lowest at a charge of +2, by 0.29 eV in PBEsol. Its other charges were started only there, and on another site its levels may differ.", "Aligned by the mean electrostatic potential, HSE06's valence-band top lies 0.08 eV below r²SCAN+rVV10's, and its conduction-band bottom 0.10 eV above r²SCAN+rVV10's, whose bands overlap by 0.03 eV with the supercell's settings. Since its bands meet or nearly do, r²SCAN+rVV10's edges needn't be the same states as HSE06's, so whatever rests on them is rough. Spin–orbit coupling is left out, and may narrow that gap by up to about 1 eV. Unless it is said below, a deep level stays put while those edges move, so its depth changes by that edge's shift.", "The defect is neutral at every Fermi level, with no level in the gap. No positive state was found to be stable in the gap (though the crossing (+1/0) lies only 0.40 eV inside the valence band).", "At a charge of 0, one In atom nearby moves 1.4 Å towards the site, and then has 2 Te at 3.16 to 3.23 Å, 2 In at 3.22 to 3.54 Å and 2 Bi at 3.46 to 3.62 Å.", "At a charge of +2 it or the atoms near it can rearrange, but the best such structure that was found misses being stable by 0.49 eV where it comes nearest: one In atom nearby moves 1.9 Å away from the site, and then has 2 In at 3.17 Å and 4 Te at 3.19 Å.", "These energies put the crystal 90 meV per atom above its competing phases of other formulas, so it is taken as level with them, which narrows the chemical potentials' range or fixes them.", "No run was made at a negative charge, since the search stops where PBEsol shows no level of the defect's own for more electrons, so such a state isn't ruled out.", "No growth is in equilibrium with so unstable a crystal. Its own atoms' chemical potentials are on average 0.09 eV higher than those that are used, and one element's may be many times that, which would shift the formation energies, but not the levels.", "The remaining notes are on the crystal's structure and ground state.", "Another structure of this formula, one built by analogy with a form of TlBiTe₂, in space group R-3m, lies 45 meV per atom below the crystal.", "The ground state's bands, in r²SCAN+rVV10, touch or overlap only slightly, and that functional can close a real gap."]}, "run_times": {"this_property": ["Our DFT code, r²SCAN single point, 2 runs (4 atoms): 5 s (75 k-points) and 28 s (1,728 k-points) on 4 vCPUs (AMD EPYC).", "Our DFT code, r²SCAN single point with band energies, 3 runs (4 atoms): from 10 s (392 k-points, bands at 11 k-points) to 20 s (392 k-points, bands at 181 k-points) on 4 vCPUs, summing to 42 s.", "Our DFT code, r²SCAN single point with band energies (4 atoms, 392 k-points, bands at 612 k-points): 17 s on 16 vCPUs (AMD EPYC).", "Our DFT code, HSE06 single point with band energies, 3 runs (4 atoms, 108 k-points): from 23 s (bands at 3 k-points) to 55 s (bands at 6 k-points) on 16 vCPUs (Intel Xeon), summing to 1.9 min.", "Our DFT code, r²SCAN DFPT permittivity and Born charges with their ground state (4 atoms, 64 k-points): 2.5 min on 4 vCPUs (Intel Xeon).", "Our DFT code, r²SCAN DFPT Γ-point phonons with their ground state (4 atoms, 64 k-points): 5.5 min on 4 vCPUs (Intel Xeon).", "pydefect, finite-size charge corrections, 7 runs: 2 to 3 s each on 4 vCPUs, summing to 15 s.", "Its runs, timed or not, include those on the perfect crystal, and any on an element, but not those behind its hull of competing phases."]}}